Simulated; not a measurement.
{"formula": "Mg2In5", "space_group": "C2/c", "property": "electric field gradients and quadrupole couplings", "method": {"name": "r²SCAN", "program": "dft", "known_error": "In our tests on 74 crystals, 83 quadrupole couplings of various elements lay typically 10% from the measured ones, and within 25% four times in five, though small ones can be far off."}, "notes": ["The gradients are for atoms at rest. Vzz is the tensor's principal value of largest size. A coupling is the size of eQVzz/h, for the isotope's tabulated quadrupole moment Q (Stone, IAEA, INDC(NDS)-0833, 2021). A site's number counts its element's sites in the structure's order.", "Spin–orbit coupling is left out, which can move the gradients at and beside In. In our tests it moved some heavy elements' by next to nothing, and Bi's in Bi₂Se₃ by over half."], "caution": "Some of these results are doubtful; see the notes after them.", "values": {"sites": {"Mg": {"Vzz_1e21_V_per_m2": 0.18, "asymmetry": 0.27, "isotope": "25Mg", "quadrupole_coupling_size_MHz": 0.883, "highest_NQR_line_MHz": 0.261}, "In1": {"Vzz_1e21_V_per_m2": 6.61, "asymmetry": 0.2, "Vzz_axis": "along a", "isotope": "115In", "quadrupole_coupling_size_MHz": 123, "highest_NQR_line_MHz": 20.5}, "In2": {"Vzz_1e21_V_per_m2": 4.02, "asymmetry": 0.86, "Vzz_axis": "at 88° to its shortest bond (to Mg)", "isotope": "115In", "quadrupole_coupling_size_MHz": 75.1, "highest_NQR_line_MHz": 11.7}, "In3": {"Vzz_1e21_V_per_m2": -3.19, "asymmetry": 0.7, "Vzz_axis": "at 48° to its shortest bond (to In)", "isotope": "115In", "quadrupole_coupling_size_MHz": 59.6, "highest_NQR_line_MHz": 9.52}}}, "structure": {"cell": {"a": 15.055, "b": 5.548, "c": 8.227, "beta": 94.41}, "sites": [["Mg", "8f", 0.0738, 0.1677, 0.1075], ["In", "4e", 0, 0.6835, 0.25], ["In", "8f", 0.1311, 0.3317, 0.4631], ["In", "8f", 0.2178, 0.1472, 0.8259]], "relaxed_in": "r²SCAN", "starting_structure": "a calculated one from the Alexandria database"}, "ground_state": {"method": "r²SCAN", "program": "dft", "energy_above_hull_meV_per_atom": 47, "magnetic_order": "none"}, "notes_on_the_results": {"notes": ["By Löwdin's projections, In1's p orbital along the axis of Vzz holds 0.64 electrons, and the two across it 0.89 each on average; In2's p orbital along the axis of Vzz holds 0.66 electrons, and the two across it 0.76 each on average; In3's p orbital along the axis of Vzz holds 0.73 electrons, and the two across it 0.62 each on average. These counts move charge from anions to cations, so they compare only between sites with like neighbours, and to about 0.03 electron. In our tests such counts followed large changes of a gradient, but not always those of about 10%.", "At Mg, a coarser mesh of k-points may change the gradient by up to a quarter, or by 0.04 × 10²¹ V/m² where it is small.", "Where the asymmetry is near 1, Vzz's sign and axis say little.", "The remaining notes are on the crystal's structure and ground state.", "The crystal lies 47 meV per atom above another structure of this formula, one built by analogy with a form of Ti₂In₅, in space group P4/mbm."]}, "run_times": {"this_property": ["r²SCAN single point with electric field gradients, 2 runs (14 atoms): 23 s (288 k-points) and 41 s (576 k-points) on 16 vCPUs (Intel Xeon).", "r²SCAN single point (14 atoms, 288 k-points): 13 s on 16 vCPUs (AMD EPYC).", "Together these used 21 vCPU-minutes."]}}